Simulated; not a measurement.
{"formula": "Li3BS3", "space_group": "Pnma", "property": "point defect", "of": {"defect": "S vacancy", "site_is_one_of": [["S", "4c", 0.2976, 0.25, 0.1584], ["S", "8d", 0.078, 0.5939, 0.2417]]}, "method": {"name": "HSE06 supercell at one k-point, with the atoms held where r²SCAN left them after a search in PBEsol, and corrected for its size", "program": "VASP 6.6.1, with our DFT code for the band gap and the permittivities, and pydefect 0.10.1 for the correction", "known_error": "Seven anion vacancies' levels were 0.5 eV from measured ones on average."}, "notes": ["Charges from +2 to −2 were calculated, in a supercell of 56 atoms whose images lie 10.2 Å apart. There, at one mean-value k-point, away from Γ, VASP relaxed 13 defect structures with PBEsol, and then, with r²SCAN, the best at each charge that the defect held. A relaxation stops, often at its first step in the second functional, once it is predicted to gain under 4 meV more in the first or 8 meV in the second, and that gain is counted. One that runs out of steps may have up to 50 meV left. The size correction (after Kumagai and Oba) uses a static permittivity of 5.4 to 7.3 by axis.", "Only the nearest neighbours are listed, so longer bonds may be left out.", "The remaining notes are on the crystal's structure and ground state.", "The gap in r²SCAN is typically 20 to 30% too narrow, by our tests."], "caution": "Some of these results are doubtful; see the notes after them.", "structure": {"cell": {"a": 8.117, "b": 10.099, "c": 6.164}, "sites": [["Li", "4c", 0.0045, 0.25, 0.0479], ["Li", "8d", 0.17, 0.5095, 0.6039], ["B", "4c", 0.3809, 0.25, 0.8824], ["S", "4c", 0.2976, 0.25, 0.1584], ["S", "8d", 0.078, 0.5939, 0.2417]], "relaxed_in": "r²SCAN", "starting_structure": "a measured one from the Crystallography Open Database"}, "values": {"host_band_gap_eV": 4.13, "stable_charges": [2, 0], "further_charges_may_be_stable": true, "transition_levels": [{"charges": "+2/0", "above_valence_band_eV": 1.74, "below_conduction_band_eV": 2.39}]}, "ground_state": {"method": "r²SCAN", "program": "our DFT code", "energy_above_hull_meV_per_atom": 0, "magnetic_order": "none"}, "notes_on_the_results": {"notes": ["VASP then ran HSE06 on five of the defect's structures and on the perfect cell, with the atoms held. Those are the states that were stable in r²SCAN or might become so, and the hybrid hasn't tested any other charge. The valence-band top is the perfect cell's highest level, moved by r²SCAN's step from its k-point to the true top, and the gap of 4.1 eV is HSE06's by our DFT code.", "A carrier is widely spread in the hybrid. In so small a cell its exchange with itself and the size correction then make its level too deep, so that isn't settled.", "A charge of −1 isn't counted, since its last carriers are probably the band's own, which only so small a cell holds near the defect.", "As the Fermi level rises through the gap, the defect's charge seems to go from +2 to 0, then −1. (+2/0) lies 1.74 eV above the valence-band top and 2.39 eV below the conduction-band bottom. It takes more than one electron at once, but there the charge +1 lies 0.02 eV higher, so near that a negative U isn't shown. (0/−1) isn't settled, and came out 4.09 eV above the valence-band top and 0.05 eV below the conduction-band bottom.", "Counting from the valence-band top, the study from r²SCAN's energies, in the same gap, has (+2/+1) at 1.72 eV; (+1/0) at 1.88 eV.", "At a charge of +2, one Li atom nearby moves 1.1 Å away from the site, and then has 4 S at 2.38 to 2.88 Å, while one other Li atom moves 1.1 Å away from the site. At a charge of 0, one B atom nearby moves 1.7 Å away from the site, and then has 1 B at 1.77 Å, 2 S at 1.83 to 1.87 Å and 1 Li at 2.57 Å, while one other B atom moves 0.9 Å towards the site. At a charge of −1, with one unpaired electron and 34% of the atoms' spin on one B, one B atom nearby moves 1.7 Å away from the site, and then has 1 B at 1.77 Å, 2 S at 1.84 to 1.88 Å and 1 Li at 2.54 Å, while one other B atom moves 0.9 Å towards the site.", "At a charge of −1 a carrier has a wide orbital, which in so small a cell gains up to 0.13 eV too much by exchange with itself, so it may be bound that much less.", "At a charge of +2 and +1 at least one starting structure didn't settle, or rearranged the whole cell, and is left out. It didn't settle on every site, so a lower one may have been missed.", "HSE06 often makes so wide a gap too narrow, by a few tenths of an eV or, in the widest, by over 2 eV, so levels may lie further from one edge or both than is given, and one just inside the true gap may be missed.", "The remaining notes are on the crystal's structure and ground state.", "Only estimates put some other structures of this formula higher, so one may still be lower. They rest partly on a stored DFT result in ABINIT's r²SCAN, shifted by a fit to the scale of our DFT code's r²SCAN, and partly on a structure that a learned potential relaxed, and DFT didn't."]}, "run_times": {"this_property": ["Our DFT code, r²SCAN single point (28 atoms, 24 k-points): 9 s on 4 vCPUs (AMD EPYC).", "Our DFT code, HSE06 single point with band energies (28 atoms, 12 k-points, bands at 4 k-points): 93 s on 16 vCPUs (AMD EPYC).", "Our DFT code, r²SCAN single point with band energies (28 atoms, 54 k-points, bands at 4 k-points): 5 s on 16 vCPUs (AMD EPYC).", "Our DFT code, r²SCAN DFPT Γ-point phonons, permittivity and Born charges with their ground state (28 atoms, 24 k-points, further k-points of its own for the field's response): 48 s on 16 vCPUs (AMD EPYC).", "pydefect, finite-size charge corrections, 19 runs: 2 to 8 s each on 4 vCPUs, summing to 60 s.", "Its runs, timed or not, include those on the perfect crystal, and the semilocal search for the defect's structures."]}}